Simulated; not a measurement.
{"material": "amorphous Sn₅₁Ga₃₈Zn₁₁ oxide", "family": "amorphous oxide semiconductors", "design": {"base": "Sn", "second": "Zn", "second_percent": 11, "third": "Ga", "third_percent": 38, "fourth": null, "fourth_percent": 0}, "nominal_atomic_percent": {"Ga": 14.07, "O": 62.96, "Sn": 18.89, "Zn": 4.07}, "method": "One cell of this glass, which learned potentials quenched from the melt and DFT then relaxed. One cell's values scatter about the glass's. Springs kept the hot anions from pairing. So fast a quench leaves more disorder than a real glass has, and the composition may really crystallise or unmix. VASP then calculated the cells in r²SCAN+rVV10 at one k-point, without spin. A cell counts as relaxed if no force is over 0.15 eV/Å. A learned potential proposes how the ions follow a strain or a field, and directions in which it slides are pinned. That can leave one cell's modulus a fifth too high. The moduli are Voigt's averages, an upper bound. Neighbours are counted within 1.32 times the cation's usual distance to its three nearest anions, and their means are over the cations. The mean bond length averages each kind of bond's median. The formation energy is from the elements' crystals and molecules, whose runs had their own cutoff and k-meshes, with no correction. The electrons' responses are plain r²SCAN's. ε∞ is from our DFT code, by perturbation theory on a 3×3×3 mesh, with the cells as VASP had relaxed them. The ions' part of κ is VASP's, with Born charges from a finite field at one k-point. The spectrum is VASP's, of independent electrons on a 3×3×3 mesh, with the empty bands raised by HSE06's shift. Tauc's line is fitted where α is 30,000 to 200,000 per cm, and no gap is given where it ends well below the cells' lowest transitions. The index is at 633 nm, from our DFT code's ε∞, with that spectrum's dispersion.", "check_against_measurements": {"summary": "Against measurements on dense films and bulk glasses of oxides and oxynitrides, this method's mean error, and its root-mean-square error in a change, were: density 1% low and 5% (45 cases); Young's modulus 18% low and 21% (29 cases); index 1% high and 3% (34 cases); dielectric constant κ 3% low and 37% (76 cases); Tauc gap 13% low and 23% (31 cases, and 1 with no value). Over amorphous materials of all sorts, they were 1% high and 2% for 50 bond lengths, and 1% high and 13% for 53 coordination numbers. No formation energy or thermal conductivity was compared. Those cases had ε∞ from VASP's finite field at one k-point, so the index and κ with our DFT code's ε∞ haven't been compared with measurements.", "properties": {"density": {"bar": "met", "least_change_taken_as_resolved": "12%"}, "Young's modulus": {"bar": "missed, with an error in a change of 21% (23% among films), against a bar of 11% and 64% for predicting no change", "least_change_taken_as_resolved": "26%"}, "refractive index": {"bar": "missed, with an error in a change of 4.1% among films, against a bar of 3.5% and 19% for predicting no change", "least_change_taken_as_resolved": "7%"}, "dielectric constant κ": {"bar": "missed, with an error in a change of 37% (45% among films), against a bar of 15% and 90% for predicting no change", "least_change_taken_as_resolved": "57%"}, "mean bond length": {"bar": "missed, with an error in a change of 2.7% among films, against a bar of 2% and 22% for predicting no change", "least_change_taken_as_resolved": "4%"}, "mean coordination number": {"bar": "missed, with an error in a change of 13% (15% among films), against a bar of 10% and 69% for predicting no change", "least_change_taken_as_resolved": "17%"}}}, "atoms_in_the_cell": {"Ga": 14, "O": 63, "Sn": 19, "Zn": 4}, "density_g_per_cm3": 6.174, "youngs_modulus_gpa": 134.842, "mean_coordination": 5.162, "mean_bond_length_angstrom": 2.002, "formation_energy_ev_per_atom": -1.833, "static_dielectric_constant": 13.048, "refractive_index": 2.088, "bulk_modulus_gpa": 124.541, "shear_modulus_gpa": 51.094, "electronic_dielectric_constant": 4.155, "hse06_gap_between_levels_at_gamma_ev": 2.343, "failures": [], "structure_from_the_learned_potential": {"cubic_cell_side_angstrom": 10.678, "positions_angstrom": {"Ga": [[2.275, 9.432, 4.934], [8.965, 0.718, 8.814], [4.728, 9.264, 0.55], [0.077, 0.136, 6.306], [8.125, 4.536, 3.76], [4.434, 2.278, 8.185], [5.041, 6.165, 10.374], [6.486, 6.573, 7.263], [4.838, 8.926, 4.59], [7.122, 8.546, 9.236], [9.941, 7.708, 5.25], [2.336, 3.959, 3.068], [10.26, 8.018, 10.423], [0.828, 5.147, 6.002]], "O": [[6.203, 6.722, 9.137], [2.689, 2.919, 7.478], [0.586, 4.285, 2.275], [2.0, 0.28, 5.953], [8.352, 6.215, 3.019], [2.67, 0.211, 8.75], [5.541, 7.545, 3.531], [8.471, 4.713, 9.921], [0.352, 2.033, 6.412], [3.495, 5.498, 9.574], [6.4, 9.958, 4.59], [7.894, 5.333, 7.144], [9.175, 10.424, 7.227], [0.721, 8.865, 5.964], [9.737, 10.624, 4.682], [8.983, 1.65, 0.158], [3.832, 5.069, 3.488], [7.181, 1.525, 2.918], [4.99, 5.953, 6.474], [7.103, 7.452, 1.057], [8.483, 9.795, 2.2], [5.362, 9.32, 9.529], [9.077, 3.438, 4.943], [1.913, 4.109, 5.004], [1.361, 1.371, 0.968], [3.027, 4.098, 1.256], [1.851, 6.519, 1.714], [6.003, 9.911, 1.664], [0.145, 1.092, 9.085], [6.845, 8.402, 7.357], [10.482, 5.94, 4.69], [3.865, 8.987, 6.131], [2.11, 2.175, 3.516], [0.628, 3.699, 10.17], [6.381, 2.034, 0.103], [7.909, 10.215, 9.862], [3.068, 8.08, 8.482], [8.588, 3.932, 1.962], [8.74, 7.526, 9.455], [5.025, 0.749, 7.379], [10.511, 8.12, 3.418], [1.994, 6.338, 6.722], [10.025, 1.445, 2.672], [7.194, 1.564, 5.566], [0.206, 9.443, 0.824], [0.642, 6.485, 9.471], [10.657, 4.47, 7.538], [0.436, 9.106, 9.094], [3.779, 2.516, 9.852], [1.568, 10.194, 3.323], [4.389, 2.57, 5.191], [3.11, 10.086, 0.824], [10.046, 7.102, 7.08], [4.54, 1.893, 2.298], [8.526, 2.44, 8.093], [5.944, 3.41, 7.961], [6.656, 4.239, 4.818], [3.063, 8.043, 3.996], [9.88, 6.554, 0.924], [4.311, 7.438, 0.851], [5.89, 4.84, 0.712], [4.02, 10.595, 3.887], [8.206, 8.149, 4.849]], "Sn": [[2.363, 2.204, 5.562], [9.381, 5.805, 8.48], [0.797, 2.768, 8.267], [1.188, 7.834, 7.766], [3.729, 6.836, 2.656], [2.843, 0.728, 2.347], [1.436, 10.562, 10.216], [10.403, 10.024, 2.72], [7.964, 5.655, 0.95], [7.432, 0.541, 1.007], [10.355, 2.734, 1.16], [4.769, 3.094, 0.721], [1.853, 5.259, 0.028], [7.432, 3.352, 6.568], [5.578, 1.209, 4.203], [0.0, 6.261, 2.702], [8.749, 1.608, 4.213], [7.346, 8.262, 2.949], [4.106, 9.783, 7.967]], "Zn": [[7.706, 9.648, 6.102], [4.771, 4.598, 5.118], [3.629, 6.272, 7.738], [7.359, 3.121, 9.527]]}}, "structure_relaxed_by_dft": {"cubic_cell_side_angstrom": 10.658, "positions_angstrom": {"Ga": [[2.27, 9.411, 4.932], [8.95, 0.719, 8.826], [4.72, 9.238, 0.566], [0.077, 0.125, 6.312], [8.114, 4.531, 3.749], [4.419, 2.252, 8.167], [5.018, 6.15, 10.335], [6.481, 6.578, 7.224], [4.826, 8.9, 4.576], [7.107, 8.524, 9.237], [9.905, 7.698, 5.238], [2.322, 3.949, 3.062], [10.242, 8.019, 10.396], [0.805, 5.138, 5.981]], "O": [[6.204, 6.694, 9.108], [2.674, 2.916, 7.47], [0.582, 4.285, 2.26], [2.013, 0.277, 5.977], [8.292, 6.215, 2.997], [2.716, 0.215, 8.751], [5.529, 7.518, 3.506], [8.449, 4.706, 9.901], [0.334, 2.032, 6.383], [3.48, 5.465, 9.536], [6.392, 9.942, 4.574], [7.886, 5.325, 7.115], [9.149, 10.396, 7.234], [0.715, 8.846, 5.955], [9.712, 10.594, 4.682], [8.968, 1.645, 0.15], [3.833, 5.045, 3.478], [7.178, 1.537, 2.921], [4.983, 5.957, 6.43], [7.095, 7.475, 1.023], [8.467, 9.786, 2.2], [5.359, 9.302, 9.527], [9.079, 3.444, 4.946], [1.908, 4.103, 4.99], [1.361, 1.38, 0.964], [3.025, 4.095, 1.249], [1.85, 6.511, 1.707], [5.982, 9.901, 1.693], [0.164, 1.075, 9.06], [6.796, 8.42, 7.344], [10.437, 5.922, 4.66], [3.851, 8.95, 6.122], [2.1, 2.164, 3.514], [0.618, 3.692, 10.144], [6.368, 2.029, 0.113], [7.898, 10.185, 9.869], [3.076, 8.049, 8.481], [8.584, 3.933, 1.945], [8.73, 7.516, 9.418], [5.032, 0.729, 7.346], [10.48, 8.114, 3.406], [1.996, 6.32, 6.696], [10.008, 1.451, 2.67], [7.192, 1.552, 5.573], [0.205, 9.443, 0.82], [0.643, 6.471, 9.45], [10.631, 4.46, 7.525], [0.454, 9.098, 9.065], [3.774, 2.504, 9.843], [1.561, 10.186, 3.331], [4.38, 2.553, 5.198], [3.097, 10.058, 0.838], [10.04, 7.072, 7.057], [4.535, 1.901, 2.308], [8.534, 2.448, 8.083], [5.933, 3.396, 7.952], [6.64, 4.206, 4.804], [3.044, 8.028, 3.962], [9.851, 6.55, 0.919], [4.289, 7.416, 0.843], [5.876, 4.846, 0.734], [4.01, 10.578, 3.888], [8.164, 8.122, 4.85]], "Sn": [[2.355, 2.196, 5.553], [9.363, 5.79, 8.462], [0.777, 2.764, 8.243], [1.2, 7.812, 7.751], [3.729, 6.806, 2.65], [2.84, 0.728, 2.346], [1.455, 10.546, 10.194], [10.384, 10.016, 2.715], [7.933, 5.66, 0.939], [7.417, 0.543, 1.02], [10.33, 2.736, 1.154], [4.763, 3.093, 0.728], [1.847, 5.244, 0.019], [7.424, 3.344, 6.564], [5.575, 1.208, 4.202], [0.01, 6.262, 2.685], [8.747, 1.614, 4.221], [7.328, 8.255, 2.937], [4.126, 9.742, 7.95]], "Zn": [[7.689, 9.65, 6.099], [4.756, 4.57, 5.115], [3.63, 6.24, 7.706], [7.335, 3.119, 9.511]]}}, "run_times": ["r²SCAN response to a field in our DFT code, 4 runs (100 atoms): 27 to 32 s each on one H100."]}